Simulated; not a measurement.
{"formula": "CsYCdSe3", "space_group": "Cmcm", "property": "point defect", "of": {"defect": "Se vacancy", "site": ["Se", "8f", 0, 0.379, 0.5444]}, "method": {"name": "r²SCAN+rVV10 supercell at one k-point, searched from several starting structures in PBEsol, corrected for its size, and set against HSE06's band edges", "program": "VASP 6.6.1, with our DFT code for the band edges and the permittivity, and pydefect 0.10.1 for the correction", "known_error": "Seven anion vacancies' levels were 0.6 eV from measured ones on average; formation energies were 0.5 eV off for Schottky and Frenkel pairs, nearly all in halides, and a like calculation of neutral oxygen vacancies was 0.8 eV off."}, "notes": ["Charges from +2 to 0 were calculated, in a supercell of 48 atoms whose images lie 10.2 Å apart. There, at one mean-value k-point, away from Γ, VASP relaxed seven defect structures with PBEsol, and then, with r²SCAN+rVV10, the best at each charge that the defect held. A relaxation stops, often at its first step in the second functional, once it is predicted to gain under 4 meV more in the first or 8 meV in the second, and that gain is counted. One that runs out of steps may have up to 50 meV left. The size correction (after Kumagai and Oba) uses a static permittivity of 7.0 to 13.3 by axis. Of two sites it is on the one that is lowest at a charge of +2, by 0.58 eV in PBEsol. Its other charges were started only there, and on another site its levels may differ.", "The remaining notes are on the crystal's structure and ground state.", "The gap in r²SCAN+rVV10 is typically 20 to 30% too narrow, by our tests."], "caution": "Some of these results are doubtful; see the notes after them.", "structure": {"cell": {"a": 4.247, "b": 15.82, "c": 11.094}, "sites": [["Cs", "4c", 0, 0.2571, 0.25], ["Y", "4a", 0, 0, 0], ["Cd", "4c", 0, 0.5431, 0.25], ["Se", "4c", 0, 0.9407, 0.25], ["Se", "8f", 0, 0.379, 0.5444]], "relaxed_in": "r²SCAN+rVV10", "starting_structure": "a measured one from the Crystallography Open Database"}, "values": {"host_band_gap_eV": 3.14, "stable_charges": [2, 1, 0], "further_charges_may_be_stable": true, "transition_levels": [{"charges": "+2/+1", "above_valence_band_eV": 0.9, "below_conduction_band_eV": 2.24}, {"charges": "+1/0", "above_valence_band_eV": 1.14, "below_conduction_band_eV": 1.99}], "formation_energy_with_fermi_level_at_valence_band_top_eV": {"+2": -0.56, "+1": 0.35, "0": 1.49}, "formation_energy_with_fermi_level_in_mid_gap_eV": 1.49, "growth_for_these_energies": {"favours_the_defect": "most", "chemical_potentials_from_elements_at_0_K_eV": {"Se": -1.5}, "in_equilibrium_with": ["elemental Cd", "solid CsYSe₂ (structure by analogy)"]}, "opposite_growth": {"chemical_potentials_from_elements_at_0_K_eV": {"Se": -0.04}, "in_equilibrium_with": ["solid CdSe from the Materials Project", "solid CsYSe₄ from Alexandria"], "adds_to_formation_energy_eV": 1.45}, "unpaired_electrons": {"+2": 0, "+1": 1, "0": 0}, "capture_of_a_carrier": {"charge_before": 1, "captures": "electron", "zero_phonon_line_eV": 1.99, "relaxation_energy_eV": 0.68, "mean_phonon_energy_meV": 17, "huang_rhys_factor": 40.9, "classical_barrier_to_nonradiative_capture_eV": 0.64, "emission_peak_if_radiative_eV": 1.31, "emission_width_at_300_K_eV": 0.45}}, "ground_state": {"method": "r²SCAN+rVV10", "program": "our DFT code", "energy_above_hull_meV_per_atom": 0, "magnetic_order": "none"}, "notes_on_the_results": {"notes": ["Aligned by the mean electrostatic potential, HSE06's valence-band top lies 0.28 eV below r²SCAN+rVV10's, and its conduction-band bottom 0.19 eV above r²SCAN+rVV10's, whose gap is 2.66 eV with the supercell's settings. Unless it is said below, a deep level stays put while those edges move, so its depth changes by that edge's shift.", "At a charge of +2, its nearest Cd (at first 2.59 Å away) moves about 0.5 Å outwards, and its 2 nearest Y (at first 2.90 Å away) move about 0.4 Å outwards. At a charge of +1, with one unpaired electron and 35% of the atoms' spin on one Cd, its nearest Cd (at first 2.59 Å away) moves about 0.25 Å inwards, and its 2 nearest Y (at first 2.90 Å away) move about 0.3 Å outwards. At a charge of 0, its nearest Cd (at first 2.59 Å away) moves about 0.7 Å inwards, and its 2 nearest Y (at first 2.90 Å away) move about 0.15 Å outwards.", "At a charge of +1 the defect can capture an electron from the conduction-band bottom, which frees 1.99 eV. The atoms then move, by 5.6 amu^½ Å in mass-weighted distance, and give 0.68 eV to phonons, so the emission peaks at 1.31 eV. Of that relaxation, 0.17 eV is the correction for the cell's size, mostly for the ions' polarisation beyond it. The motion and its forces are only those within the cell. By the forces that set off that motion, the phonons' mean energy is 17 meV, and so the Huang–Rhys factor is 41. That makes the band 0.25 eV wide at half its height in the cold, and 0.45 eV at 300 K. The two states' parabolas cross 0.64 eV up, which is the classical barrier to capture without light. Any error in HSE06's gap passes into these energies. Stiff modes rule the phonons' mean energy, so the Huang–Rhys factor is a lower bound. In our tests in GaN, this method's emission peaks were 0.15 to 0.9 eV too low.", "No run was made at a negative charge, since the search stops where PBEsol shows no level of the defect's own for more electrons, so such a state isn't ruled out.", "A separate search, for the crystal's doping limits, found this defect lower, with a formation energy at the valence-band top of 4.05 eV at a charge of −1 and 7.05 eV at −2, though perhaps on another site. So a stable charge or a level may be missing or wrong here.", "With the Fermi level less than 0.28 eV above the valence-band top its energy is below zero, so it would form until it had pushed the Fermi level back.", "HSE06 often makes so wide a gap too narrow, by a few tenths of an eV or, in the widest, by over 2 eV, so levels may lie further from one edge or both than is given, and one just inside the true gap may be missed. The edges' error also passes into the formation energies of charged states, and of those with a shallow or localised carrier."]}, "run_times": {"this_property": ["Our DFT code, r²SCAN single point, 2 runs (12 atoms): 15 s (24 k-points) and 19 s (120 k-points) on 4 vCPUs (AMD EPYC).", "Our DFT code, r²SCAN single point with band energies (12 atoms, 24 k-points, bands at 49 k-points): 9 s on 16 vCPUs (Intel Xeon).", "Our DFT code, r²SCAN single point with band energies (12 atoms, 24 k-points, bands at 8 k-points): 12 s on 4 vCPUs (AMD EPYC).", "Our DFT code, HSE06 single point with band energies (12 atoms, 24 k-points, bands at 1 k-point): 77 s on 16 vCPUs (AMD EPYC).", "Our DFT code, r²SCAN single point with band energies (12 atoms, 81 k-points, bands at 4 k-points): 21 s on 4 vCPUs (Intel Xeon).", "Our DFT code, r²SCAN DFPT Γ-point phonons, permittivity and Born charges with their ground state (12 atoms, 40 k-points, further k-points of its own for the field's response): 59 s on 16 vCPUs (AMD EPYC).", "pydefect, finite-size charge corrections, 8 runs: 2 to 5 s each on 4 vCPUs (Intel Xeon), summing to 20 s.", "Its runs, timed or not, include those on the perfect crystal, and any on an element, but not those behind its hull of competing phases."]}}